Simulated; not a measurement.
{"formula": "AgBiS2", "space_group": "R-3m", "property": "doping limits", "method": {"name": "r²SCAN supercells of the charged native defects, at one k-point, corrected for their size, and set against HSE06's band edges", "program": "VASP 6.6.1, with our DFT code for the band edges and the permittivity, and pydefect 0.10.1 for the correction", "known_error": "Where two crystals' limits differed by 0.75 eV or more, the one with the lower value had reached the higher measured carrier density in 26 of 26 p-type pairs, mostly against three oxides, and 36 of 47 n-type ones, and in wide gaps the limits can be too hopeful by 0.7 eV or more."}, "notes": ["The limits are from vacancies of Ag, Bi and S; interstitial Ag, Bi and S; the antisites S on Ag, S on Bi, Ag on S, Bi on Ag, Ag on Bi and Bi on S. Net charges are in brackets, with any spin. With its electrons paired, each is taken at its usual charges, or, if it has none, at growing charges of both signs, up to one that is too great for it, and beyond 4 only as far as its ions' full charges lead. Unpaired electrons are tried where one of those states has a level for them. A listed state needn't be the defect's stable one anywhere in the gap, and at a high charge may include carriers that the host traps beside it. The supercell has 48 atoms, and its images lie 10.5 Å apart. There, at one mean-value k-point, away from Γ, VASP relaxed 30 defect structures with PBEsol, and then, with r²SCAN, each defect's best at each charge that it held. A relaxation stops, often at its first step in the second functional, once it is predicted to gain under 4 meV more in the first or 8 meV in the second, and that gain is counted. One that runs out of steps may have up to 50 meV left. The size correction (after Kumagai and Oba) uses a static permittivity of 34 to 116 by axis.", "A limit is the Fermi level at which the first of these native defects costs nothing, and says nothing of whether a dopant dissolves or is shallow.", "The remaining notes are on the crystal's structure and ground state.", "A measured crystal that otherwise matches it is reported with a distortion to a lower symmetry, which the calculated one lacks.", "A real form can lie above another if it is made at high pressure or temperature. DFT can also misrank two forms, as r²SCAN puts rutile above anatase, and hcp Co above bcc.", "r²SCAN puts Cu's and Ag's filled d levels too high, so such a compound's gap is typically 0.6 to 1.1 eV too narrow, and can close.", "With spin–orbit coupling a gap in r²SCAN is usually too narrow, so it needn't be nearer the real one than the gap without."], "values": {"host_band_gap_eV": 1.11, "p_type_limit_above_valence_band_eV": null, "n_type_limit_below_conduction_band_eV": 0.51, "growth_for_these_limits": "the best for each doping"}, "structure": {"cell": {"a": 4.027, "c": 19.014}, "sites": [["Ag", "3a", 0, 0, 0], ["Bi", "3b", 0, 0, 0.5], ["S", "6c", 0, 0, 0.2524]], "relaxed_in": "r²SCAN", "starting_structure": "a measured one from the Crystallography Open Database"}, "ground_state": {"method": "r²SCAN", "program": "our DFT code", "energy_above_hull_meV_per_atom": 10, "magnetic_order": "none"}, "notes_on_the_results": {"notes": ["Aligned by the mean electrostatic potential, HSE06's valence-band top lies 0.33 eV below r²SCAN's, and its conduction-band bottom level with r²SCAN's, whose gap is 0.77 eV with the supercell's settings. These values leave out spin–orbit coupling, which narrows the ground state's gap by 0.42 eV. The chemical potentials are bounded by the crystal's competing phases, calculated in our DFT code with r²SCAN at 0 K. Any lower form of its own formula is ignored. These energies put the crystal 8 meV per atom above its competing phases of other formulas, which is within the functional's error, so it is taken as level with them, which narrows the chemical potentials' range or fixes them.", "p-type limit: not settled, since the whole cell rearranged around interstitial Bi (5+), which might pin first. The structures that did settle put it at 0.20 eV or more, counted from the valence-band top into the gap. With the Fermi level at that value, Bi on Ag (2+) costs nothing. This is with chemical potentials, counted from the elements at 0 K, of −0.17 eV for Ag, −1.03 eV for Bi and −0.04 eV for S, in equilibrium with solid Ag₂S from the Materials Project, solid AgBi₃S₅ from the Materials Project and solid AgS₂ (structure by analogy). The limit depends on how stable solid AgS₂ really is, for which only a predicted structure was used.", "In that growth, with the Fermi level at the valence-band top, the formation energies, in the order in which the donors would pin it, are −0.40 eV for Bi on Ag (2+), 0.49 eV for the S vacancy (2+), 1.28 eV for S on Ag (3+), 0.45 eV for interstitial Ag (+), 1.37 eV for interstitial Bi (3+), 1.13 eV for S on Ag (2+, spin 1/2), 1.08 eV for Ag on S (+), 1.08 eV for S on Ag (+) and 1.52 eV for S on Bi (+). Where a defect costs more at a greater charge, by these energies it never takes that charge with the Fermi level in the gap. For a lower form of interstitial Bi (3+) there is only a rough estimate from PBEsol, by which it would pin the Fermi level later. Bi on Ag (2+) has 6 S at 2.80 Å, where Ag had 6 S at 2.79 Å.", "n-type limit: 0.51 eV, counted from the conduction-band bottom into the gap. With the Fermi level there, the Ag vacancy (−) costs nothing. This is with chemical potentials, counted from the elements at 0 K, of 0.00 eV for Ag, −0.52 eV for Bi and −0.37 eV for S, in equilibrium with elemental Ag, solid Ag₂S from the Materials Project and solid AgBi₃S₅ from the Materials Project.", "In that growth, with the Fermi level at the conduction-band bottom, the formation energies, in the order in which the acceptors would pin it, are −0.51 eV for the Ag vacancy (−), −0.68 eV for Ag on Bi (2−), −0.92 eV for the Bi vacancy (3−), 1.47 eV for interstitial S (2−) and 1.43 eV for Bi on S (−). For a lower form of interstitial S (2−) there is only a rough estimate from PBEsol, by which it would pin the Fermi level later. Around the Ag vacancy (−), its 6 nearest S (at first 2.79 Å away) move about 0.1 Å outwards.", "Ag on S (3+), Ag on S (2+), Bi on Ag (4+) and Bi on Ag (3+) are left out, since each doesn't hold that charge here, and takes electrons from the valence band or from distant atoms. The S vacancy (2−), the S vacancy (−) and Ag on S (−) are left out, since each doesn't hold that charge here, and gives electrons to the conduction band or to distant atoms. Whether a defect holds a charge was tested only in PBEsol or r²SCAN, so a state that is left out might be held with the Fermi level between r²SCAN's band edge and HSE06's. A hole or an electron in a wide orbital that is made of a band's own states is taken to move with that band's edge from r²SCAN to HSE06. The formation energies above include that change, which is 0.67 eV for S on Ag (3+), 0.33 eV for S on Ag (2+, spin 1/2) and 0.67 eV for S on Bi (+).", "The remaining notes are on the crystal's structure and ground state.", "The crystal's relaxation began in space group P-3m1 with 12 atoms in the primitive cell, and ended within 0.03 Å of the higher symmetry of space group R-3m.", "The crystal lies 10 meV per atom above another structure of this formula, one from our own calculations in space group P3_121."]}, "run_times": {"this_property": ["Our DFT code, r²SCAN single point (4 atoms, 108 k-points): 5 s on 4 vCPUs (AMD EPYC).", "Our DFT code, HSE06 single point with band energies (4 atoms, 196 k-points, bands at 6 k-points): 70 s on 16 vCPUs (AMD EPYC).", "Our DFT code, HSE06 single point (4 atoms, 196 k-points): 15 s on 16 vCPUs (AMD EPYC).", "Our DFT code, r²SCAN single point with band energies (4 atoms, 196 k-points, bands at 4 k-points): 6 s on 4 vCPUs (AMD EPYC).", "Our DFT code, r²SCAN DFPT Γ-point phonons, permittivity and Born charges with their ground state (4 atoms, 196 k-points, 784-point k-mesh for the density and further k-points of its own for the field's response): 71 s on 4 vCPUs (AMD EPYC).", "Our DFT code, r²SCAN DFPT Γ-point phonons with their ground state (4 atoms, 864 k-points): 16 s on 16 vCPUs (AMD EPYC).", "pydefect, finite-size charge corrections, 44 runs: 2 s each on 4 vCPUs, summing to 88 s.", "Its runs, timed or not, include those on the perfect crystal, and any on an element, but not those behind its hull of competing phases."]}}